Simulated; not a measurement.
{"formula": "Sr2MgWO6", "space_group": "I4/m", "property": "refractive index and optical absorption", "method": {"name": "r²SCAN by independent particles, moved to HSE06's gap, without excitons, local fields, phonons or spin–orbit coupling", "program": "dft", "known_error": "In our tests on 54 crystals with direct gaps over 1.2 eV, it missed the refractive index measured below the gap by 3% on average, while Abbe numbers were about a quarter too high, and absorption near the edge was often only half the measured."}, "notes": ["If p, d or f levels of W form a band edge, spin–orbit coupling mixes them, which can brighten a weak or forbidden transition, though not one that parity forbids.", "The onsets share the error of HSE06's gap. In our tests on 35 oxides of early transition metals to which it gave over 4 eV, HSE06's gap was always wider than the measured one, mostly an edge of absorption, by 1.0 eV on average.", "Coordinates of k are in the reciprocal axes of the conventional cell.", "The remaining notes are on the crystal's structure and ground state.", "In a wide-gap oxide of Ti, V, Nb, Ta, Mo or W, the gap in r²SCAN is typically 0 to 15% below the measured edge of absorption, by our tests."], "values": {"refractive_index_at_long_wavelengths": 2.04, "electronic_permittivity": 4.17, "refractive_index_at_589_nm": 2.1, "refractive_index_at_589_nm_by_polarisation": {"across c": 2.09, "along c": 2.1}, "birefringence_at_long_wavelengths": 0.007, "birefringence_at_589_nm": 0.007, "abbe_number": 26, "onset_of_direct_absorption_at_1_per_μm_eV": 4.71, "onset_above_band_gap_eV": 0.23, "onset_of_direct_absorption_at_10_per_μm_eV": 5.06, "direct_absorption_at_589_nm_per_μm": 0, "efficiency_of_an_ideal_solar_cell_0.5_μm_thick_by_direct_absorption_percent": 0.0}, "structure": {"cell": {"a": 5.57, "c": 7.971}, "sites": [["Sr", "4d", 0, 0.5, 0.25], ["Mg", "2a", 0, 0, 0], ["W", "2b", 0, 0, 0.5], ["O", "4e", 0, 0, 0.259], ["O", "8h", 0.2237, 0.2946, 0]], "relaxed_in": "r²SCAN", "starting_structure": "a calculated one from the Materials Project"}, "measured": ["The measured optical gap is 3.6 eV, at room temperature, from the onset of optical absorption, taken here to be of the form with space group I4/m (quoted by Berger and Neaton, Physical Review B, 2012).", "A measured optical gap includes the effect of vibrations, which usually narrow it, by as much as 1 eV in the widest gaps. The exciton's binding lowers it too, and only some calculations include that. It can lie above a calculated one where the gap is indirect or forbidden, or where it is read from a Tauc plot, which depends on the kind of transition that is assumed."], "ground_state": {"method": "r²SCAN", "program": "dft", "energy_above_hull_meV_per_atom": 0, "magnetic_order": "none"}, "notes_on_the_results": {"notes": ["Every transition is moved up by 1.03 eV, which makes the least direct gap 4.50 eV, as in HSE06. That is also its band gap, to within 0.02 eV.", "The transition across r²SCAN's least direct gap, at the zone-boundary point k = (0.5, 0.5, 0), is forbidden or nearly so: its Kane energy 2|p|²/m is under 0.01 eV. The first transition at that point whose mean Kane energy is 1 eV or more lies 0.73 eV higher.", "The polarisations' onsets lie close together: their spread, from where one reaches 1 per μm to where all do, is 0.01 eV.", "Up to 11 eV, the mean ε₂, smoothed, has peaks of 7.7 at 5.6 eV and 5.3 at 10.0 eV."]}, "run_times": {"this_property": ["HSE06 single point with band energies (10 atoms, 4×4×4 k-mesh, bands at 5 k-points): 15 s on 16 vCPUs (AMD EPYC).", "r²SCAN single point with independent-particle optics, 2 runs (10 atoms, 5×5×5 k-mesh): 13 s (1 k-point for the optics, 31 empty bands) and 2.8 min (44 empty bands) on 4 vCPUs (AMD EPYC).", "Together these used 16 vCPU-minutes."]}}